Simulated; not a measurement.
{"formula": "Sc2Ir2Zn", "space_group": "Immm", "property": "plasma frequency and Fermi velocity", "method": {"name": "r²SCAN", "program": "The DFT code and BoltzTraP2 26.3.1", "known_error": "In our tests on 28 metals, its plasma frequencies missed the measured ones by 13% in the median and were mostly too high, most of all in the magnets Fe and FeSn, at 1.7 and 2.6 times the measured."}, "notes": ["BoltzTraP2 interpolated the bands from 356 irreducible k-points. The sums over the Fermi surface are at 300 K, without spin–orbit coupling. The plasma frequency is Drude's, unscreened. All electrons are taken to have one mean free path λ, which isn't calculated. Correlations that make electrons heavier are left out."], "values": {"plasma_frequency_eV": 4.09, "rms_fermi_velocity_1e5_m_per_s": 4.69, "resistivity_times_mean_free_path_1e-16_ohm_m2": 14.5, "lowest_plasma_frequency_eV": 3.14, "highest_plasma_frequency_eV": 5.26, "resistivity_times_mean_free_path_along_best_axis_1e-16_ohm_m2": 9.09, "resistivity_times_mean_free_path_along_worst_axis_1e-16_ohm_m2": 22.7}, "structure": {"cell": {"a": 4.06, "b": 5.662, "c": 7.614}, "sites": [["Sc", "4i", 0, 0, 0.2967], ["Ir", "4g", 0, 0.2699, 0], ["Zn", "2b", 0, 0.5, 0.5]], "relaxed_in": "r²SCAN", "starting_structure": "a calculated one from the Alexandria database"}, "ground_state": {"method": "r²SCAN", "program": "dft", "energy_above_hull_meV_per_atom": 82, "magnetic_order": "none"}, "notes_on_the_results": {"notes": ["The plasma frequency is 5.26 eV along a, 3.56 along c and 3.14 along b, with a root mean square of 4.09. On their own k-mesh, these sums have 0.51 states per eV and atom at the Fermi level.", "The resistivity times λ is 9.09 × 10⁻¹⁶ Ω m² along a, 18.9 along c and 22.7 along b, with a harmonic mean of 14.5."]}, "run_times": {"this_property": ["r²SCAN single point with band energies, 3 runs (5 atoms, 576 k-points): from 17 s (bands at 136 k-points) to 38 s (bands at 320 k-points) on 4 vCPUs (Intel Xeon), summing to 92 s.", "BoltzTraP2, band interpolation and Boltzmann transport, 2 runs (5 atoms, 5 bands): 6 s (136 irreducible k-points) and 6 s (356 irreducible k-points) on 4 vCPUs (AMD EPYC).", "Together these used 6.9 vCPU-minutes."]}}